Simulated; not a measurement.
{"formula": "YbCu3Fe4O12", "space_group": "Im-3", "property": "orbital make-up of the electronic states", "method": {"name": "r²SCAN+U (U = 3 eV on Cu and 2.5 eV on Fe), with Löwdin's projections of the states", "program": "our DFT code", "known_error": "In our tests on eleven compounds of Cr to Ni, VASP's U, which acts on other orbitals than our DFT code's, gave the d states 1 to 9 points more of the valence edge, in one made the lowest empty state another band's, and moved the d states' centre up by up to 0.4 eV and the anion's p down by up to 0.6 in the five where those were compared, while another choice of orbitals often changes a share by 10 to 60% of itself."}, "notes": ["Our DFT code projects the states on free atoms' orbitals, made orthogonal by Löwdin's method, and our own script averages over energy, so counts and shares are approximate.", "A shell's centre is the mean energy of the middle 80% of its filled states, over all its element's atoms, and its marks are the means around their 10% and 90% points. Its count includes its share of the bonds, so a formally empty shell has one too.", "What a shell has below the lowest energy that is counted, as in the 2s bands of N, O and F, is left out, so its count can be short.", "Energies are from the Fermi level, and states are counted down to −12 eV. A shell may have gaps between its marks, so its centre is a mean and needn't be a level. Weight in a distant band can pull a mark far out, and the centre too.", "The U lowers the filled states of the shell that it acts on and raises the empty ones, so these figures depend on its size.", "Densities of states are of both spins, and are converged to about 5%, except beside narrow peaks and in dips. Those at the Fermi level are averaged over about 0.1 eV, so beside a steep edge they take in its tail.", "The rest of the states lies in shells that aren't named, such as most elements' outer s, or in no orbital, as between the atoms. Most metals' empty p shells aren't projected on, so their neighbours' counts and shares take in part of that weight.", "The d shell of Yb is wide enough to take in part of the neighbours' states, so its weight in the filled states and at the Fermi level can be too high.", "These states are calculated without spin–orbit coupling, which would split Yb 4f.", "The remaining notes are on the crystal's structure and ground state.", "The measured crystal that matches it was made under high pressure, and may be only metastable at normal pressure.", "r²SCAN binds trivalent Yb too weakly, by about 0.6 eV for each Yb atom beyond its usual error, and divalent YbCl₂ by 0.4, in our tests against measurement. It also puts Yb's filled 4f levels too high, which narrows the gap of a compound of divalent Yb or closes it.", "r²SCAN+U can choose the wrong magnetic order, or give one to a crystal that really has none."], "caution": "The crystal's structure or ground state is in some doubt; see the notes after the results.", "structure": {"cell": {"a": 7.359}, "sites": [["Yb", "2a", 0, 0, 0], ["Cu", "6b", 0, 0.5, 0.5], ["Fe", "8c", 0.25, 0.25, 0.25], ["O", "24g", 0, 0.1652, 0.3075]], "relaxed_in": "r²SCAN+U (U = 3 eV on Cu and 2.5 eV on Fe)", "starting_structure": "a measured one from the Crystallography Open Database"}, "values": {"filled_shells": {"Yb 5d": {"electrons_per_atom": 1.0, "centre_eV": -3.55, "lower_mark_eV": -6.5, "upper_mark_eV": -1.1}, "Yb 4f": {"electrons_per_atom": 13.1, "centre_eV": -1.88, "lower_mark_eV": -2.8, "upper_mark_eV": -0.9}, "Cu 3d": {"electrons_per_atom": 9.1, "centre_eV": -3.99, "lower_mark_eV": -5.7, "upper_mark_eV": -2.1}, "Fe 3d": {"electrons_per_atom": 5.6, "centre_eV": -5.54, "lower_mark_eV": -7.0, "upper_mark_eV": -1.5}, "O 2p": {"electrons_per_atom": 5.0, "centre_eV": -3.08, "lower_mark_eV": -6.2, "upper_mark_eV": -0.7}}, "states_at_the_fermi_level_per_eV_per_atom": 0.25, "mean_states_per_eV_per_atom_in_ranges_from_the_fermi_level": {"−1.5 to 0 eV": 0.78, "−0.3 to 0 eV": 0.54, "0 to 0.3 eV": 0.17, "0 to 1.5 eV": 0.23}, "shares_at_the_fermi_level_percent": {"Yb 4f": 49, "O 2p": 39, "Fe 3d": 9, "Cu 3d": 2, "the rest": 2}, "states_at_the_fermi_level_per_eV_per_atom_of_its_element": {"Yb 5d": 0.006, "Yb 4f": 2.4, "Cu 3d": 0.034, "Fe 3d": 0.11, "O 2p": 0.16}}, "ground_state": {"method": "r²SCAN+U", "program": "our DFT code", "energy_above_hull_meV_per_atom": 59, "magnetic_order": "ferrimagnetic", "kind_of_order_is_decided_in_this_method": false}, "notes_on_the_results": {"notes": ["Within 1.5 eV of the Fermi level the density of states, per eV and atom and averaged over about 0.1 eV, is highest (1.04) at −1.20 eV. Unaveraged, it is under 0.002, as in a gap or a very light band, from about +0.18 to +0.92 eV.", "The remaining notes are on the crystal's structure and ground state.", "The magnetic order is undecided, since the runs disagree on how the lowest states rank.", "In its magnetic order, a distortion shifts atoms by up to 0.01 Å, which is averaged out in the structure that is given.", "The electrons with a U may settle in several states, and the search for others didn't end, so a lower one may have been missed.", "The ground state's Fermi level lies about 0.1 eV below a gap of about 0.8 eV, with 2 holes between them for every 40 atoms.", "The crystal comes out as a metal with its U, which suits insulators: a U favours moments, and an order of charges or orbitals that would open a gap can be missed.", "A further run with spin–orbit coupling ended with markedly other moments than the ground state's, which may or may not be the coupling's doing."]}, "run_times": {"this_property": ["Our DFT code, r²SCAN+U single point with density of states (40 atoms, 5×5×5 k-mesh, 9×9×9 k-mesh for the density of states, spin-polarised): 26 min on 16 vCPUs (AMD EPYC)."]}}